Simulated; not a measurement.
{"formula": "Sc3MgRh4", "space_group": "R-3m", "property": "electric field gradients and quadrupole couplings", "method": {"name": "r²SCAN", "program": "dft", "known_error": "In our tests on 74 crystals, 83 quadrupole couplings of various elements lay typically 10% from the measured ones, and within 25% four times in five, though small ones can be far off."}, "notes": ["The gradients are for atoms at rest. Vzz is the tensor's principal value of largest size. A coupling is the size of eQVzz/h, for the isotope's tabulated quadrupole moment Q (Stone, IAEA, INDC(NDS)-0833, 2021). A site's number counts its element's sites in the structure's order."], "caution": "Some of these results are doubtful; see the notes after them.", "structure": {"cell": {"a": 4.5, "c": 21.981}, "sites": [["Sc", "3a", 0, 0, 0], ["Sc", "6c", 0, 0, 0.2464], ["Mg", "3b", 0, 0, 0.5], ["Rh", "6c", 0, 0, 0.1237], ["Rh", "6c", 0, 0, 0.3744]], "relaxed_in": "r²SCAN", "starting_structure": "a calculated one from the Alexandria database"}, "values": {"sites": {"Sc1": {"Vzz_1e21_V_per_m2": 0.16, "asymmetry": 0.0, "Vzz_axis": "along c (towards a neighbouring Rh)", "isotope": "45Sc", "quadrupole_coupling_size_MHz": 0.853, "highest_NQR_line_MHz": 0.183}, "Sc2": {"Vzz_1e21_V_per_m2": 0.17, "asymmetry": 0.0, "Vzz_axis": "along c (towards a neighbouring Rh)", "isotope": "45Sc", "quadrupole_coupling_size_MHz": 0.904, "highest_NQR_line_MHz": 0.194}, "Mg": {"Vzz_1e21_V_per_m2": -0.03}, "Rh1": {"Vzz_1e21_V_per_m2": 4.51, "asymmetry": 0.0}, "Rh2": {"Vzz_1e21_V_per_m2": -2.9, "asymmetry": 0.0}}}, "ground_state": {"method": "r²SCAN", "program": "dft", "energy_above_hull_meV_per_atom": 0, "magnetic_order": "none"}, "notes_on_the_results": {"notes": ["At Sc1, a coarser mesh of k-points changes the gradient by 5%.", "At Mg, Rh1 and Rh2, a coarser mesh of k-points may change the gradient by up to a quarter, or by 0.04 × 10²¹ V/m² where it is small.", "At Mg the asymmetry comes out as 0.00, and 25Mg's coupling and highest NQR line as 0.131 and 0.039 MHz. Only Vzz is given as a value, and it shows only that the gradient is near zero, since in a metal so small a one may be mostly the k-mesh's noise."]}, "run_times": {"this_property": ["r²SCAN single point with electric field gradients (8 atoms, 2,916 k-points): 10 s on 16 vCPUs (AMD EPYC).", "r²SCAN single point with electric field gradients (8 atoms, 1,372 k-points): 20 s on 4 vCPUs (AMD EPYC).", "Together these used 4.0 vCPU-minutes."]}}